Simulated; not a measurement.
{"formula": "Y4RhSe2", "space_group": "Cmcm", "property": "magnetic ground state among collinear orders", "method": {"name": "r²SCAN+rVV10", "program": "dft", "known_error": "On metals with no moment on V to Ni or in an f shell in our tests, it told rightly whether a magnet has a net moment or is an antiferromagnet in 4 of 7, gave moments to 7 of 18 that have no magnetic order, and made weak magnets' moments several times too large. Its competing phases and elements may have used any of our builds. Put on one zero, their energies agreed within 0.13 meV per atom in nine of ten, but about one magnetic run in fifty ended in another state."}, "notes": ["The polarisation is averaged over about 0.1 eV."], "caution": "Some of these results are doubtful; see the notes after them.", "structure": {"cell": {"a": 3.833, "b": 13.117, "c": 14.036}, "sites": [["Y", "4a", 0, 0, 0], ["Y", "4c", 0, 0.4522, 0.25], ["Y", "8f", 0, 0.2922, 0.63], ["Rh", "4c", 0, 0.1043, 0.25], ["Se", "8f", 0, 0.3584, 0.0642]], "relaxed_in": "r²SCAN+rVV10", "starting_structure": "a calculated one from the Alexandria database"}, "values": {"magnetic_order": "ferromagnetic", "kind_of_order_is_decided_in_this_method": false, "net_moment_μB_per_formula_unit": 0.29, "magnetisation_T": 0.019, "spin_polarisation_at_fermi_level_percent": 19, "list_of_orders": [{"order": "parallel spins", "energy_meV_per_magnetic_atom": 0}, {"order": "no moments", "energy_meV_per_magnetic_atom": 2.1}]}, "ground_state": {"method": "r²SCAN+rVV10", "program": "dft", "energy_above_hull_meV_per_atom": 52}, "notes_on_the_results": {"notes": ["By their coarse meshes of k-points, the list's energies can be several meV off.", "The magnetic order is undecided, since the lowest states are too close to rank with confidence. The values are for one of them. The pairs that Se bridges at over 140° are Y–Se–Y at 5.73 Å (172°). The moment lies between the atoms. DFT often gives a metal weak moments that the real one lacks, so this one's may not be real.", "No state is clearly lower than this one, of those found from eight collinear starts. The list's distances and energies, per magnetic atom, are from rougher runs with fewer k-points, on the structure relaxed from parallel spins. With the two compared states relaxed and with the full k-points, the best other state lies 2.3 meV per magnetic atom higher. Most of the moment lies outside the spheres of the atoms that count as magnetic, so these energies aren't couplings between those atoms' spins. One rougher run, whose opposed spins are slight within the atomic spheres, ended 0.2 meV per magnetic atom below parallel spins, and isn't counted among the other states. The atoms that count as magnetic here are 3/4 of the Y and all of the Rh."]}}